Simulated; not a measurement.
{"formula": "Pd7Ge", "space_group": "Fm-3m", "property": "Raman spectrum", "method": {"name": "harmonic modes at Γ, from force constants by perturbation theory in r²SCAN", "program": "The DFT code, with our own scripts for the modes and their symmetries", "known_error": "In our tests on 8 metals, half of 23 measured Raman lines were met within 2.1%, but three were 13 to 15% off; none of those crystals had an imaginary mode at Γ."}, "notes": ["The k-points can move a metal's low modes far: in our tests a denser mesh raised one by half in one metal, and made a large imaginary one real in another."], "caution": "Some of these results are doubtful; see the notes after them.", "values": {"lines_allowed_by_symmetry": 0, "strongest_line_cm-1": null, "strongest_line_percent_of_area": null, "strongest_line_efficiency_1e-9_per_cm_per_sr": null, "total_efficiency_1e-9_per_cm_per_sr": null, "lines": [], "optical_modes_by_where_symmetry_allows_them": {"infrared": "4T1u", "neither Raman nor infrared": "A2u + Eu + 2T2u"}}, "structure": {"cell": {"a": 7.801}, "sites": [["Pd", "4a", 0, 0, 0], ["Pd", "24d", 0, 0.25, 0.25], ["Ge", "4b", 0.5, 0.5, 0.5]], "relaxed_in": "r²SCAN", "starting_structure": "a calculated one from the Alexandria database"}, "ground_state": {"method": "r²SCAN", "program": "dft", "energy_above_hull_meV_per_atom": 48, "magnetic_order": "none"}, "notes_on_the_results": {"notes": ["There is no first-order Raman line. Weaker scattering by pairs of phonons isn't calculated.", "No strongest line or area counts as a value, since the structure is unstable as calculated.", "An imaginary frequency means that in r²SCAN the crystal would distort along that vibration. Moving the atoms along the vibration at 38i cm⁻¹ would lower the space group to I-42m, R32 or Imm2, or further, depending on how its components are combined.", "An imaginary mode, T2u at 38i cm⁻¹, isn't Raman-active, and so isn't among the lines.", "Its harmonic spectrum, by frozen waves, has a mode of 38i cm⁻¹ at Γ, so the crystal may distort at 0 K, and all of this is for the undistorted structure."]}, "run_times": {"this_property": ["r²SCAN DFPT Γ-point phonons with their ground state (8 atoms, 9×9×9 k-mesh): 14 min on 16 vCPUs (Intel Xeon)."]}}